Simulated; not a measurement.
{"formula": "C14H10BrN3", "space_group": "Cc", "property": "orbital make-up of the electronic states", "method": {"name": "r²SCAN+rVV10, with Löwdin's projections of the states", "program": "our DFT code", "known_error": "In our tests on 61 crystals, our DFT code and VASP agreed within 0.05 eV on a centre and 1 point on a share nine times in ten, but another choice of orbitals often changes a share by 10 to 60% of itself, and typically moves a centre by 0.1 eV, or by 0.3 for an early metal's d and 0.7 for a metal's p."}, "notes": ["Our DFT code projects the states on free atoms' orbitals, made orthogonal by Löwdin's method, and our own script averages over energy, so counts and shares are approximate.", "A shell's centre is the mean energy of the middle 80% of its filled states, over all its element's atoms, and its marks are the means around their 10% and 90% points. Its count includes its share of the bonds, so a formally empty shell has one too.", "Energies are from the valence-band top, and states are counted down to −12 eV. A shell may have gaps between its marks, so its centre is a mean and needn't be a level. Weight in a distant band can pull a mark far out, and the centre too.", "The shares of the highest filled and the lowest empty state are means over any states that are degenerate with them. Those within 0.3 eV can differ, since a flatter band nearby can outweigh that state.", "The rest of the states lies in shells that aren't named, such as most elements' outer s, or in no orbital, as between the atoms.", "These states are calculated without spin–orbit coupling, which would split Br 4p."], "caution": "Some of these results are doubtful; see the notes after them.", "structure": {"cell": {"a": 4.4, "b": 19.758, "c": 14.025, "beta": 91.14}, "sites": [["C", "4a", 0, 0.0047, 0], ["C", "4a", 0.0062, 0.2438, 0.4001], ["C", "4a", 0.1501, 0.0892, 0.1503], ["C", "4a", 0.1667, 0.341, 0.1223], ["C", "4a", 0.1952, 0.273, 0.7566], ["C", "4a", 0.2018, 0.1632, 0.8338], ["C", "4a", 0.2033, 0.0188, 0.5708], ["C", "4a", 0.2716, 0.0247, 0.1473], ["C", "4a", 0.3008, 0.2306, 0.8301], ["C", "4a", 0.3762, 0.4309, 0.5036], ["C", "4a", 0.3888, 0.3188, 0.1926], ["C", "4a", 0.4542, 0.3877, 0.5782], ["C", "4a", 0.4942, 0.2519, 0.1885], ["C", "4a", 0.4974, 0.361, 0.2664], ["H", "4a", 0.0977, 0.3059, 0.066], ["H", "4a", 0.2122, 0.1217, 0.2098], ["H", "4a", 0.2223, 0.4146, 0.447], ["H", "4a", 0.2706, 0.3252, 0.7538], ["H", "4a", 0.2834, 0.1306, 0.8909], ["H", "4a", 0.2678, 0.1152, 0.5135], ["H", "4a", 0.3621, 0.3368, 0.5791], ["H", "4a", 0.4265, 0.0068, 0.2027], ["H", "4a", 0.4128, 0.2194, 0.1311], ["H", "4a", 0.42, 0.4131, 0.2692], ["N", "4a", 0.0474, 0.4005, 0.1294], ["N", "4a", 0.173, 0.2217, 0.457], ["N", "4a", 0.3355, 0.0818, 0.5652], ["Br", "4a", 0.3955, 0.4486, 0.8939]], "relaxed_in": "r²SCAN+rVV10", "starting_structure": "a measured one from the Crystallography Open Database"}, "values": {"filled_shells": {"C 2p": {"electrons_per_atom": 2.7, "centre_eV": -5.55, "lower_mark_eV": -10.1, "upper_mark_eV": -1.8}, "H 1s": {"electrons_per_atom": 0.7, "centre_eV": -6.76, "lower_mark_eV": -10.7, "upper_mark_eV": -3.8}, "N 2p": {"electrons_per_atom": 3.4, "centre_eV": -5.06, "lower_mark_eV": -10.1, "upper_mark_eV": -1.6}, "Br 4p": {"electrons_per_atom": 5.0, "centre_eV": -3.39, "lower_mark_eV": -6.4, "upper_mark_eV": -1.8}}, "shares_within_0.3_eV_of_the_valence_band_top_percent": {"C 2p": 63, "N 2p": 34, "Br 4p": 2, "the rest": 1}, "shares_within_0.3_eV_of_the_conduction_band_bottom_percent": {"C 2p": 66, "N 2p": 30, "the rest": 4}, "shares_of_the_highest_filled_state_percent": {"C 2p": 61, "N 2p": 37, "Br 4p": 1, "the rest": 1}, "shares_of_the_lowest_empty_state_percent": {"C 2p": 65, "N 2p": 30, "H 1s": 1, "the rest": 4}}, "ground_state": {"method": "r²SCAN+rVV10", "program": "our DFT code", "energy_above_hull_meV_per_atom": 315, "magnetic_order": "none"}, "notes_on_the_results": {"notes": ["What a shell has below the lowest energy that is counted, as in the 2s bands of N, O and F, is left out, so its count can be short. That limit may run through a band here, so the marks and centres of C 2p, H 1s and N 2p may depend on it.", "The remaining notes are on the crystal's structure and ground state.", "In our tests on crystals of molecules, so narrow a gap in r²SCAN+rVV10 was typically 25 to 40% narrower than HSE06's, which may itself be too narrow."]}, "run_times": {"this_property": ["Our DFT code, r²SCAN+rVV10 single point with density of states (56 atoms, 108 k-points, 676-point k-mesh for the density of states): 4.8 min on 16 vCPUs (AMD EPYC)."]}}